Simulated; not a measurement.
{"formula": "Ba2AgPuS5", "space_group": "Cmc2_1", "property": "orbital make-up of the electronic states", "method": {"name": "r²SCAN+rVV10, with Löwdin's projections of the states", "program": "our DFT code", "known_error": "In our tests on 61 crystals, our DFT code and VASP agreed within 0.05 eV on a centre and 1 point on a share nine times in ten, but another choice of orbitals often changes a share by 10 to 60% of itself, and typically moves a centre by 0.1 eV, or by 0.3 for an early metal's d and 0.7 for a metal's p."}, "notes": ["Our DFT code projects the states on free atoms' orbitals, made orthogonal by Löwdin's method, and our own script averages over energy, so counts and shares are approximate.", "A shell's centre is the mean energy of the middle 80% of its filled states, over all its element's atoms, and its marks are the means around their 10% and 90% points. Its count includes its share of the bonds, so a formally empty shell has one too.", "Energies are from the Fermi level, and states are counted down to −12 eV, or −17 for Ba 5p, Pu 6d and S 3p. A shell may have gaps between its marks, so its centre is a mean and needn't be a level. Weight in a distant band can pull a mark far out, and the centre too.", "In reality the 5f states of Pu are much changed by spin–orbit coupling and by correlation, which are left out, so their figures are only a rough guide.", "Densities of states are of both spins, and are converged to about 5%, except beside narrow peaks and in dips. Those at the Fermi level are averaged over about 0.1 eV, so beside a steep edge they take in its tail.", "The rest of the states lies in shells that aren't named, such as most elements' outer s, or in no orbital, as between the atoms. Most metals' empty p shells aren't projected on, so their neighbours' counts and shares take in part of that weight.", "The empty d shell of Ba is projected on for the shares, and not for the counts.", "The d shells of Ba and Pu are wide enough to take in part of the neighbours' states, so their weight in the filled states and at the Fermi level can be too high.", "These states are calculated without spin–orbit coupling, which would split Ba 5p.", "The remaining notes are on the crystal's structure and ground state.", "A partly filled 5f shell has several states in r²SCAN, and a calculation can end in one that is up to 0.1 eV per atom above the lowest, with another gap and another ranking of the magnetic orders.", "r²SCAN puts the filled 5f levels of plutonium too high and the empty ones too low, which can close a gap, and then makes its magnetic order unreliable.", "r²SCAN+rVV10 can give a metal moments that are too large, or that the real one lacks, and can choose the wrong order."], "caution": "The crystal's structure or ground state is in some doubt; see the notes after the results.", "values": {"filled_shells": {"Ag 4d": {"electrons_per_atom": 9.7, "centre_eV": -3.8, "lower_mark_eV": -4.7, "upper_mark_eV": -1.5}, "Ba 5p": {"electrons_per_atom": 6.0, "centre_eV": -11.95, "lower_mark_eV": -12.8, "upper_mark_eV": -10.8}, "Pu 6d": {"electrons_per_atom": 2.5, "centre_eV": null, "lower_mark_eV": null, "upper_mark_eV": -1.5}, "Pu 5f": {"electrons_per_atom": 5.1, "centre_eV": -1.32, "lower_mark_eV": -2.2, "upper_mark_eV": -0.3}, "S 3p": {"electrons_per_atom": 4.9, "centre_eV": -1.89, "lower_mark_eV": -3.8, "upper_mark_eV": -0.6}}, "states_at_the_fermi_level_per_eV_per_atom": 0.52, "mean_states_per_eV_per_atom_in_ranges_from_the_fermi_level": {"−1.5 to 0 eV": 1.09, "−0.3 to 0 eV": 0.65, "0 to 0.3 eV": 0.33, "0 to 1.5 eV": 0.29}, "shares_at_the_fermi_level_percent": {"S 3p": 58, "Pu 5f": 22, "Ag 4d": 12, "Ba 5d": 2, "Pu 6d": 2, "the rest": 3}, "states_at_the_fermi_level_per_eV_per_atom_of_its_element": {"Ag 4d": 0.56, "Ba 5d": 0.055, "Pu 6d": 0.093, "Pu 5f": 1.05, "S 3p": 0.55}}, "structure": {"cell": {"a": 4.151, "b": 17.743, "c": 12.639}, "sites": [["Ag", "4a", 0, 0.049, 0], ["Ba", "4a", 0, 0.3753, 0.1219], ["Ba", "4a", 0, 0.3842, 0.754], ["Pu", "4a", 0, 0.3023, 0.4276], ["S", "4a", 0, 0.0027, 0.6775], ["S", "4a", 0, 0.1549, 0.4364], ["S", "4a", 0, 0.1936, 0.0691], ["S", "4a", 0, 0.2048, 0.7893], ["S", "4a", 0, 0.4534, 0.3962]], "relaxed_in": "r²SCAN+rVV10", "starting_structure": "a calculated one from the Alexandria database"}, "ground_state": {"method": "r²SCAN+rVV10", "program": "our DFT code", "energy_above_hull_meV_per_atom": 62, "magnetic_order": "ferromagnetic", "kind_of_order_is_decided_in_this_method": false}, "notes_on_the_results": {"notes": ["Part of Pu 6d lies far down, among the s bands, which pull its lower mark down to −12.3 eV, and can pull its centre too, which comes out at −4.65 eV, so neither is given as a value.", "Within 1.5 eV of the Fermi level the density of states, per eV and atom and averaged over about 0.1 eV, is highest (1.79) at −1.20 eV. It stays above half of that from −2.78 to −0.88 eV, which reaches beyond those 1.5 eV. Within 1.5 eV of the Fermi level it is lowest (0.061) at +0.45 eV.", "The remaining notes are on the crystal's structure and ground state.", "The ground state's moments on plutonium are the spins alone, without the orbital moments that spin–orbit coupling brings. The real moments on plutonium, and their order, may be quite different, or they may vanish.", "The magnetic order is undecided, since the states that were compared may fill their orbitals differently."]}, "run_times": {"this_property": ["Our DFT code, r²SCAN+rVV10 single point with density of states, 2 runs (18 atoms, 243 k-points, 1,536-point k-mesh for the density of states, spin-polarised): 24 to 56 min each on 16 vCPUs (Intel Xeon).", "Of these, the runs added for the analysis of the shells (methods run: r²SCAN+rVV10) used 6.5 vCPU-hours.", "Of these, the runs added for the analysis of the Fermi level (methods run: r²SCAN+rVV10) used 15 vCPU-hours.", "A calculation may also rest on runs that weren't added for it."]}}